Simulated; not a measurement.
{"formula": "GeSi2O6", "space_group": "C2/c", "property": "Seebeck coefficient against doping and temperature", "of": {"carriers": "electrons"}, "method": {"name": "Boltzmann equation at a constant relaxation time, on r²SCAN's bands with spin–orbit coupling", "program": "The DFT code and BoltzTraP2 26.3.1"}, "notes": ["BoltzTraP2 interpolated the bands from 167 k-points that symmetry leaves distinct, and misses further points near the edges by about 2 meV.", "Each mass is that of one parabolic band with as many electrons and the same conductivity or Seebeck coefficient.", "The values without an axis are for grains of all orientations side by side. In so low a symmetry the axes are the conductivity's principal ones, which are found anew at each doping and temperature.", "While one sign of carrier conducts, the coefficient depends on how the relaxation time changes with energy, and not on its length. The second set of values has scattering in proportion to the density of states, which in doped crystals missed measurements by more, nearly always falling short, and sometimes had the wrong sign.", "The highest power factor is sought among the dopings of 10¹⁷ to 10²¹ per cm³ that give the coefficient the carriers' own sign, and leave the Fermi level within 0.5 eV of the gap.", "Doping only moves the Fermi level in the static crystal's bands, which is crude at 10²¹ per cm³. Phonon drag and polarons are left out, and whether the crystal can be so doped or so heated isn't calculated.", "The remaining notes are on the crystal's structure and ground state.", "The gap in r²SCAN is typically 20 to 30% too narrow, by our tests."], "caution": "Some of these results are doubtful; see the notes after them.", "structure": {"cell": {"a": 10.458, "b": 10.718, "c": 5.202, "beta": 120.38}, "sites": [["Ge", "4e", 0, 0.2088, 0.25], ["Si", "8f", 0.2117, 0.4201, 0.2928], ["O", "8f", 0.1145, 0.1161, 0.5543], ["O", "8f", 0.1092, 0.297, 0.1539], ["O", "8f", 0.1745, 0.4807, 0.5319]], "relaxed_in": "r²SCAN", "starting_structure": "a calculated one from the Alexandria database"}, "values": {"net_doping_per_cm3": [1e+18, 1e+19, 1e+20, 1e+21], "seebeck_coefficient_microvolt_per_K": {"300 K": [-417, -226, -75, null], "600 K": [-508, -312, -135, null], "900 K": [-561, -364, -178, null]}, "seebeck_coefficient_with_scattering_by_density_of_states_microvolt_per_K": {"300 K": [-368, -182, -49, null], "600 K": [-459, -264, -96, null], "900 K": [-511, -314, -133, null]}, "seebeck_coefficient_by_axis_microvolt_per_K": {"best conducting": {"300 K": [-418, -226, -76, null], "600 K": [-508, -312, -135, null], "900 K": [-562, -366, -180, null]}, "second": {"300 K": [-417, -226, -75, null], "600 K": [-508, -312, -134, null], "900 K": [-561, -364, -178, null]}, "third": {"300 K": [-417, -225, -75, null], "600 K": [-507, -311, -134, null], "900 K": [-560, -363, -177, null]}}, "conductivity_over_relaxation_time_1e18_per_ohm_m_s": {"300 K": [0.05, 0.5, 4.8, null], "600 K": [0.049, 0.49, 4.7, null], "900 K": [0.047, 0.47, 4.6, null]}, "conductivity_over_relaxation_time_by_axis_1e18_per_ohm_m_s": {"best conducting": {"300 K": [0.056, 0.55, 5.4, null], "600 K": [0.054, 0.54, 5.3, null], "900 K": [0.053, 0.53, 5.2, null]}, "second": {"300 K": [0.051, 0.51, 4.9, null], "600 K": [0.049, 0.49, 4.8, null], "900 K": [0.048, 0.48, 4.7, null]}, "third": {"300 K": [0.044, 0.44, 4.2, null], "600 K": [0.043, 0.42, 4.1, null], "900 K": [0.041, 0.41, 4.0, null]}}, "fermi_level_above_the_conduction_band_bottom_eV": {"300 K": [-0.06, 0.01, 0.13, null], "600 K": [-0.17, -0.05, 0.12, null], "900 K": [-0.31, -0.13, 0.09, null]}, "conductivity_mass_in_electron_masses": {"300 K": [0.56, 0.56, 0.58, null], "600 K": [0.58, 0.58, 0.6, null], "900 K": [0.6, 0.6, 0.61, null]}, "seebeck_mass_in_electron_masses": {"300 K": [0.55, 0.55, 0.56, null], "600 K": [0.56, 0.56, 0.57, null], "900 K": [0.56, 0.57, 0.57, null]}, "highest_power_factor_over_relaxation_time_1e10_W_per_m_K2_s": {"300 K": 3.1, "600 K": 8.6, "900 K": 15}, "doping_at_that_power_factor_per_cm3": {"300 K": 4e+19, "600 K": 1e+20, "900 K": 2e+20}, "seebeck_coefficient_at_that_power_factor_microvolt_per_K": {"300 K": -130, "600 K": -135, "900 K": -136}, "gap_of_these_bands_eV": 5.4}, "ground_state": {"method": "r²SCAN", "program": "dft", "energy_above_hull_meV_per_atom": 42, "magnetic_order": "none"}, "notes_on_the_results": {"notes": ["The bands have a gap of 5.40 eV, against a gap of 5.40 eV without spin–orbit coupling.", "Within 0.3 eV of their bottom, the conduction bands have minima at Γ (one valley).", "A null Seebeck coefficient at one doping is where the Fermi level would lie over 0.5 eV beyond the gap, which wasn't calculated.", "The remaining notes are on the crystal's structure and ground state.", "The crystal's relaxation moved far from the starting structure."], "on_the_method": {"known_error": "In our only tests with gaps over 1 eV in r²SCAN, on three oxides and TiCoSb, whose gaps reach 2.2 eV, it fell short of all 14 measured coefficients, typically by a third."}}, "run_times": {"this_property": ["r²SCAN+SOC single point with band energies, 3 runs (18 atoms, 45 k-points): from 18 s (bands at 42 k-points) to 50 s (bands at 114 k-points) on 16 vCPUs (AMD EPYC), summing to 92 s.", "BoltzTraP2, band interpolation and Boltzmann transport (18 atoms, 12 bands, 167 irreducible k-points): 6 s on 4 vCPUs (AMD EPYC).", "BoltzTraP2, band interpolation and search for valleys (18 atoms, 12 bands, 167 irreducible k-points): 3 s on 4 vCPUs (AMD EPYC).", "Together these used 25 vCPU-minutes."]}}